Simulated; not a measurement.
{"formula": "ScTiZn2", "space_group": "P4/mmm", "property": "plasma frequency and Fermi velocity", "method": {"name": "r²SCAN", "program": "The DFT code and BoltzTraP2 26.3.1", "known_error": "In our tests on 28 metals, its plasma frequencies missed the measured ones by 13% in the median and were mostly too high, most of all in the magnets Fe and FeSn, at 1.7 and 2.6 times the measured."}, "notes": ["BoltzTraP2 interpolated the bands from 378 irreducible k-points. The sums over the Fermi surface are at 300 K, without spin–orbit coupling. The plasma frequency is Drude's, unscreened. All electrons are taken to have one mean free path λ, which isn't calculated. Correlations that make electrons heavier are left out.", "These are the figures of the magnetic order that is given, and can change much with that order.", "The remaining notes are on the crystal's structure and ground state.", "r²SCAN can give a metal moments that are too large, or that the real one lacks, and can choose the wrong order."], "values": {"plasma_frequency_eV": 3.34, "rms_fermi_velocity_1e5_m_per_s": 4.34, "resistivity_times_mean_free_path_1e-16_ohm_m2": 20.0, "lowest_plasma_frequency_eV": 2.76, "highest_plasma_frequency_eV": 4.28, "resistivity_times_mean_free_path_along_best_axis_1e-16_ohm_m2": 12.9, "resistivity_times_mean_free_path_along_worst_axis_1e-16_ohm_m2": 27.4}, "structure": {"cell": {"a": 4.552, "c": 3.268}, "sites": [["Sc", "1a", 0, 0, 0], ["Ti", "1c", 0.5, 0.5, 0], ["Zn", "2e", 0, 0.5, 0.5]], "relaxed_in": "r²SCAN", "starting_structure": "a calculated one from the Alexandria database"}, "ground_state": {"method": "r²SCAN", "program": "dft", "energy_above_hull_meV_per_atom": 32, "magnetic_order": "antiferromagnetic"}, "notes_on_the_results": {"notes": ["The plasma frequency is 2.76 eV in the ab plane and 4.28 along c, with a root mean square of 3.34. On their own k-mesh, these sums have 0.38 states per eV and atom at the Fermi level.", "The resistivity times λ is 27.4 × 10⁻¹⁶ Ω m² in the ab plane and 12.9 along c, with a harmonic mean of 20.0."]}, "run_times": {"this_property": ["r²SCAN single point with band energies, 5 runs (8 atoms, 648 k-points, spin-polarised): from 13 s (bands at 66 k-points) to 42 s (bands at 378 k-points) on 16 vCPUs (Intel Xeon), summing to 2.1 min.", "BoltzTraP2, band interpolation and Boltzmann transport, 3 runs (8 atoms, 14 bands): from 5 s (66 irreducible k-points) to 6 s (378 irreducible k-points) on 4 vCPUs (AMD EPYC), summing to 16 s.", "Together these used 34 vCPU-minutes."]}}